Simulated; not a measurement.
{"formula": "Zn3SeS2", "space_group": "Cc", "property": "point defect", "of": {"defect": "Se on Zn's site", "site": ["Zn", "4a", 0.0183, 0.4102, 0.0132]}, "method": {"name": "r²SCAN supercell at one k-point, searched from several starting structures in PBEsol, corrected for its size, and set against HSE06's band edges", "program": "VASP 6.6.1, with our DFT code for the band edges and the permittivity, and pydefect 0.10.1 for the correction", "known_error": "This sort of defect wasn't checked systematically, but donors' levels deeper than 0.1 eV were 0.4 eV from measured ones on average, and anion vacancies' 0.6 eV; formation energies were 0.5 eV off for Schottky and Frenkel pairs, nearly all in halides, and a like calculation of neutral oxygen vacancies was 0.8 eV off."}, "notes": ["Charges from +4 to −2 were calculated, in a supercell of 48 atoms whose images lie 10.3 Å apart. There, at one mean-value k-point, away from Γ, VASP relaxed 28 defect structures with PBEsol, and then, with r²SCAN, the best at each charge that the defect held. A relaxation stops, often at its first step in the second functional, once it is predicted to gain under 4 meV more in the first or 8 meV in the second, and that gain is counted. One that runs out of steps may have up to 50 meV left. The size correction (after Kumagai and Oba) uses a static permittivity of 8.9. Of three sites it is on the one that is lowest at a charge of +4, by 0.29 and 0.31 eV in PBEsol. Its other charges were started only there, and on another site its levels may differ.", "The remaining notes are on the crystal's structure and ground state.", "The gap in r²SCAN is typically 20 to 30% too narrow, by our tests."], "caution": "Some of these results are doubtful; see the notes after them.", "values": {"host_band_gap_eV": 2.98, "stable_charges": [2, 1, 0, -1, -2], "transition_levels": [{"charges": "+2/+1", "above_valence_band_eV": 0.29, "below_conduction_band_eV": 2.69}, {"charges": "+1/0", "above_valence_band_eV": 0.9, "below_conduction_band_eV": 2.08}, {"charges": "0/-1", "above_valence_band_eV": 2.0, "below_conduction_band_eV": 0.99}, {"charges": "-1/-2", "above_valence_band_eV": 2.29, "below_conduction_band_eV": 0.69}], "formation_energy_with_fermi_level_at_valence_band_top_eV": {"+2": 1.04, "+1": 1.33, "0": 2.23, "-1": 4.23, "-2": 6.52}, "formation_energy_with_fermi_level_in_mid_gap_eV": 2.23, "growth_for_these_energies": {"favours_the_defect": "most", "chemical_potentials_from_elements_at_0_K_eV": {"Se": 0.0, "Zn": -1.7}, "in_equilibrium_with": ["the phases into which the crystal would decompose, in its place", "elemental Se", "solid ZnSe from the Materials Project"]}, "opposite_growth": {"chemical_potentials_from_elements_at_0_K_eV": {"Se": -1.7, "Zn": 0.0}, "in_equilibrium_with": ["the phases into which the crystal would decompose, in its place", "elemental Zn", "solid ZnSe from the Materials Project"], "adds_to_formation_energy_eV": 3.4}, "unpaired_electrons": {"+2": 0, "+1": 1, "0": 0, "-1": 1, "-2": 0}, "capture_of_a_carrier": {"charge_before": -1, "captures": "hole", "zero_phonon_line_eV": 2.0, "relaxation_energy_eV": 0.94, "mean_phonon_energy_meV": 14, "huang_rhys_factor": 68.8, "classical_barrier_to_nonradiative_capture_eV": 0.3, "emission_peak_if_radiative_eV": 1.06, "emission_width_at_300_K_eV": 0.53}}, "structure": {"cell": {"a": 6.712, "b": 11.63, "c": 6.71, "beta": 109.46}, "sites": [["Zn", "4a", 0, 0.0828, 0], ["Zn", "4a", 0.0152, 0.2437, 0.5009], ["Zn", "4a", 0.0183, 0.4102, 0.0132], ["Se", "4a", 0.386, 0.0848, 0.1288], ["S", "4a", 0.3857, 0.2524, 0.6301], ["S", "4a", 0.3865, 0.417, 0.1297]], "relaxed_in": "r²SCAN", "starting_structure": "a calculated one from the Alexandria database"}, "ground_state": {"method": "r²SCAN", "program": "our DFT code", "energy_above_hull_meV_per_atom": 6, "magnetic_order": "none"}, "notes_on_the_results": {"notes": ["Aligned by the mean electrostatic potential, HSE06's valence-band top lies 0.40 eV below r²SCAN's, and its conduction-band bottom 0.21 eV above r²SCAN's, whose gap is 2.37 eV with the supercell's settings. Unless it is said below, a deep level stays put while those edges move, so its depth changes by that edge's shift.", "At a charge of +2, it has 2 S at 2.49 Å and 2 Se at 2.54 Å, where Zn had 2 S at 2.33 Å and 2 Se at 2.44 Å. At a charge of +1, with one unpaired electron and 84% of the atoms' spin on two Se, it has 2 S at 2.46 Å and 2 Se at 2.51 to 2.99 Å, where Zn had 2 S at 2.33 Å and 2 Se at 2.44 Å, and lies 0.6 Å off the site. At a charge of 0, it has 1 S at 2.47 Å and 2 Se at 2.52 Å, where Zn had 2 S at 2.33 Å and 2 Se at 2.44 Å (of which 1 S is now 3.24 Å away), and lies 0.9 Å off the site. At a charge of −1, with one unpaired electron and 55% of the atoms' spin on one Se, it has 2 S at 2.33 to 2.61 Å, 1 Zn at 2.68 Å and 1 Se at 2.98 Å, where Zn had 2 S at 2.33 Å and 2 Se at 2.44 Å (of which 1 Se is now 3.32 Å away), and lies 1.1 Å off the site, and one S atom has moved 0.8 Å away from the defect's site. At a charge of −2, it has 2 S at 2.31 to 2.68 Å and 1 Zn at 2.45 Å, where Zn had 2 S at 2.33 Å and 2 Se at 2.44 Å (of which 2 Se are now 3.33 to 3.37 Å away), and lies 1.4 Å off the site, and one S atom has moved 1.0 Å away from the defect's site.", "These energies put the crystal 6 meV per atom above its competing phases of other formulas, which is within the functional's error, so it is taken as level with them, which narrows the chemical potentials' range or fixes them.", "At a charge of −1 the defect can capture a hole from the valence-band top, which frees 2.00 eV. The atoms then move, by 14.4 amu^½ Å in mass-weighted distance, and give 0.94 eV to phonons, so the emission peaks at 1.06 eV. Of that relaxation, 0.10 eV is the correction for the cell's size, mostly for the ions' polarisation beyond it. The motion and its forces are only those within the cell. By the forces that set off that motion, the phonons' mean energy is 14 meV, and so the Huang–Rhys factor is 69. That makes the band 0.27 eV wide at half its height in the cold, and 0.53 eV at 300 K. The two states' parabolas cross 0.30 eV up, which is the classical barrier to capture without light. Any error in HSE06's gap passes into these energies. Stiff modes rule the phonons' mean energy, so the Huang–Rhys factor is a lower bound. In our tests in GaN, this method's emission peaks were 0.15 to 0.9 eV too low.", "That near the valence-band top, and at so high a charge, (+2/+1) may not lie in the gap at all, given the error of the correction for the cell's size.", "The level (+2/+1) lies inside r²SCAN's own valence band, and would leave the gap if it moved with that edge to HSE06's. Only the nearest neighbours are listed, so longer bonds may be left out. HSE06 often makes so wide a gap too narrow, by a few tenths of an eV or, in the widest, by over 2 eV, so levels may lie further from one edge or both than is given, and one just inside the true gap may be missed. The edges' error also passes into the formation energies of charged states, and of those with a shallow or localised carrier."]}, "run_times": {"this_property": ["Our DFT code, r²SCAN single point (12 atoms, 36 k-points): 7 s on 4 vCPUs (Intel Xeon 6975P-C).", "Our DFT code, HSE06 single point with band energies (12 atoms, 36 k-points, bands at 1 k-point): 80 s on 16 vCPUs (AMD EPYC).", "Our DFT code, r²SCAN single point with band energies (12 atoms, 100 k-points, bands at 4 k-points): 27 s on 4 vCPUs (AMD EPYC).", "Our DFT code, r²SCAN DFPT Γ-point phonons, permittivity and Born charges with their ground state (12 atoms, 4×4×4 k-mesh, further k-points of its own for the field's response): 79 s on 16 vCPUs (AMD EPYC).", "pydefect, finite-size charge corrections, 28 runs: 1 to 3 s each on 4 vCPUs, summing to 56 s.", "Its runs, timed or not, include those on the perfect crystal, and any on an element, but not those behind its hull of competing phases."]}}